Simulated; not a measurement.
{"formula": "Sr3Ni4As4", "space_group": "Immm", "property": "relaxed structure and formation energy", "method": {"name": "r²SCAN", "program": "dft", "known_error": "On compounds other than oxides and halides in our tests, it missed measured formation enthalpies by 0.06 eV per atom and volumes by 1.6% on average. Its competing phases and elements may have used any of our builds. Put on one zero, their energies agreed within 0.13 meV per atom in nine of ten, but about one magnetic run in fifty ended in another state."}, "notes": ["A learned potential took the relaxation's first steps, and DFT finished it. No distortion of lower symmetry was looked for, except any that an order of spins or orbitals brings, so the crystal may be unstable against one.", "The hull is built from a list of measured and predicted phases of these elements, in the same method. Most of those were relaxed by a learned potential and then loosely by DFT, which in a few left the potential's cell as it was.", "In our tests the cohesive energies of 22 transition metals missed by 0.4 eV per atom on average, and a compound carries its elements' errors in proportion.", "The states at the Fermi level are averaged over about 0.1 eV.", "A label such as Sr1 counts that element's sites, in the structure's order.", "Our list of phases has no other structure of this formula, so none was compared."], "values": {"formation_energy_eV_per_atom": -0.787, "energy_above_hull_meV_per_atom": 42, "cohesive_energy_eV_per_atom": 4.01, "band_gap_eV": 0.0, "states_at_fermi_level_per_eV_per_atom": 0.61, "unenhanced_sommerfeld_coefficient_mJ_per_K2_per_mol_of_atoms": 1.45, "density_g_per_cm3": 6.21, "volume_Å3_per_atom": 19.39, "magnetic_order": "none", "dimensions_of_bonding": 3, "is_polar": false, "nearest_neighbours_Å": {"Ni–As": 2.31, "Sr–As": 3.11, "Sr–Ni": 3.14}, "neighbours": {"Sr1": "4 Ni at 3.23 Å and 8 As at 3.28 Å", "Sr2": "6 As (2 at 3.11 and 4 at 3.20 Å) and 8 Ni (2 at 3.14, 4 at 3.22 and 2 at 3.23 Å) [SrAs₆ trigonal prism; 1 more As at 3.61 Å]", "Ni1": "4 As (2 at 2.41 and 2 at 2.46 Å) and 4 Ni at 2.98 Å [NiAs₄ tetrahedron, angles 105 to 122°]", "Ni2": "3 As (2 at 2.31 and 1 at 2.37 Å) and 6 Sr (4 at 3.22 and 2 at 3.23 Å) [NiAs₃ trigonal plane]", "As1": "2 Ni at 2.31 Å (127° apart), 1 As at 2.75 Å and 6 Sr (2 at 3.11 and 4 at 3.28 Å)", "As2": "5 Ni (1 at 2.37, 2 at 2.41 and 2 at 2.46 Å) and 4 Sr at 3.20 Å"}, "lowest_mixture_of_other_formulas": [{"formula": "SrNi5As3", "space_group": "Cmcm", "share_of_atoms": 0.636, "formation_energy_eV_per_atom": -0.551, "structure_is_from": "the Materials Project"}, {"formula": "Sr4As3", "space_group": "Pbam", "share_of_atoms": 0.353, "formation_energy_eV_per_atom": -1.353, "structure_is_from": "the Materials Project"}, {"formula": "Ni", "share_of_atoms": 0.01}], "energy_above_that_mixture_meV_per_atom": 42}, "structure": {"cell": {"a": 4.128, "b": 4.304, "c": 24.008}, "sites": [["Sr", "2a", 0, 0, 0], ["Sr", "4j", 0.5, 0, 0.1506], ["Ni", "4i", 0, 0, 0.2491], ["Ni", "4j", 0.5, 0, 0.3997], ["As", "4i", 0, 0, 0.4428], ["As", "4j", 0.5, 0, 0.3008]], "relaxed_in": "r²SCAN", "before_relaxation": {"source": "a calculated one from the Alexandria database", "space_group": "Immm", "cell": {"a": 4.165, "b": 4.321, "c": 24.218}, "sites": [["Sr", "2a", 0, 0, 0], ["Sr", "4j", 0.5, 0, 0.1504], ["Ni", "4i", 0, 0, 0.2491], ["Ni", "4j", 0.5, 0, 0.4], ["As", "4i", 0, 0, 0.4434], ["As", "4j", 0.5, 0, 0.3011]]}}, "notes_on_the_results": {"notes": ["Through its 8 As, Sr1 shares faces with 4 Sr, edges with 8 Sr and 4 Ni, and corners with 8 Sr and 8 Ni. Through its 6 As, Sr2 shares faces with 2 Sr, edges with 4 Sr and 8 Ni, and corners with 8 Sr (Sr–As–Sr 137 to 139°) and 8 Ni. Through its 4 As, Ni1 shares edges with 4 Sr and 4 Ni, and corners with 8 Sr and 8 Ni (Ni–As–Ni 118 to 122°). Through its 3 As, Ni2 shares edges with 6 Sr, and corners with 4 Sr and 6 Ni (Ni–As–Ni 119 to 127°).", "The formation energy is relative to fcc Sr (ferromagnetic in r²SCAN, unlike the real metal; the moments lower that metal by about 8 meV per Sr atom), ferromagnetic fcc Ni and black As (not its usual form).", "The relaxed crystal is itself among the listed phases, one from Alexandria.", "No lower state came from starting with parallel or opposed spins."]}, "run_times": {"relaxation_and_ground_state": ["The learned potential PET-OMat, first guess at the structure, which DFT may not use (11 atoms): 8 s on 4 vCPUs (AMD EPYC).", "r²SCAN single point, 8 runs (11 atoms): from 11 s to 35 s (both of those: 144 k-points, spin-polarised, light settings) on 4 vCPUs, summing to 2.4 min.", "r²SCAN single point, 4 runs (22 atoms, spin-polarised, light settings): from 15 s (72 k-points) to 71 s (100 k-points) on 16 vCPUs, summing to 2.2 min.", "r²SCAN relaxation (11 atoms, 200 k-points, 5 steps): 23 s on 4 vCPUs (Intel Xeon 6975P-C).", "r²SCAN single point with band energies (11 atoms, 200 k-points, bands at 186 k-points): 41 s on 4 vCPUs (Intel Xeon 6975P-C).", "Together these used 50 vCPU-minutes."]}}